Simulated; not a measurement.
{"formula": "KCrV2O7", "space_group": "P2/c", "property": "magnetic ordering temperature, exchange couplings and magnons", "method": {"name": "r²SCAN+U (U = 1 eV on Cr and 1 eV on V) fit to collinear orders' energies, with a classical Monte Carlo", "program": "The DFT code and UppASD 6.0.2", "known_error": "On oxides and fluorides with a U it was mostly too low, and came within a quarter of the measured ordering temperature for 7 of 9 in our first test but only 1 of 11 in a second, where it gave 0.1 to 2 times the measured one, and it was far too high for a ferromagnetic iodide."}, "notes": ["These values belong to the calculated collinear order, which may well not be the real one, and another order would have others.", "The couplings are from the energies of collinear orders, with the relaxed crystal held. 15 runs were made, in cells of up to 44 atoms. The k-meshes have 20 to 36 points.", "The Curie–Weiss temperature is much rougher than an ordering temperature, and can have the wrong sign where couplings compete.", "A coupling's neighbours are the number of such pairs that an atom of its first site has, on average.", "With the same couplings, quantum spins S would have mean-field and Curie–Weiss temperatures (S + 1)/S times as large as these classical ones.", "With a U the couplings and magnons may still be too strong. Classical spins order too low, which can hide that in the temperature.", "The remaining notes are on the crystal's structure and ground state.", "In our tests on oxides, the gap in r²SCAN with a U missed measured ones by 0.5 eV on average, and was about as often too wide as too narrow.", "r²SCAN+U can choose the wrong magnetic order, or give one to a crystal that really has none."], "caution": "Some of these results are doubtful; see the notes after them.", "values": {"curie_temperature_K": 12, "mean_field_temperature_K": 24, "curie_weiss_temperature_K": 24, "model_keeps_the_order": true, "magnon_bandwidth_meV": 6.9, "mean_spins_with_what_they_induce_μB": {"Cr": 3.0}, "chief_couplings": [{"pair": "Cr–Cr", "distance_Å": 3.43, "neighbours": 2, "J_meV": 1.34}, {"pair": "Cr–Cr", "distance_Å": 4.85, "neighbours": 2, "J_meV": 0.52}, {"pair": "Cr–Cr", "distance_Å": 5.94, "neighbours": 4, "J_meV": 0.63}, {"pair": "Cr–Cr", "distance_Å": 6.86, "neighbours": 2, "J_meV": -0.03}]}, "structure": {"cell": {"a": 8.107, "b": 4.846, "c": 6.859, "beta": 101.44}, "sites": [["K", "2e", 0, 0.3966, 0.25], ["Cr", "2b", 0.5, 0.5, 0], ["V", "4g", 0.3237, 0.0023, 0.1225], ["O", "2f", 0.5, 0.7138, 0.25], ["O", "4g", 0.1424, 0.1302, 0.6195], ["O", "4g", 0.2875, 0.3223, 0.0193], ["O", "4g", 0.3842, 0.1594, 0.3869]], "relaxed_in": "r²SCAN+U (U = 1 eV on Cr and 1 eV on V)", "starting_structure": "a calculated one from the Materials Project"}, "ground_state": {"method": "r²SCAN+U", "program": "dft", "energy_above_hull_meV_per_atom": 2, "magnetic_order": "ferromagnetic", "kind_of_order_is_decided_in_this_method": false}, "notes_on_the_results": {"notes": ["They are fitted to E = −Σ J e·e over pairs of unit vectors, so a positive J favours parallel spins. There are 5 couplings, out to 8.1 Å, which take in those of longer bonds. Of the couplings, 1 is too small to tell from none, and taken as none. The fit misses the energies by 0.03 meV per spin, where those energies span 5.2 meV per spin.", "All of one atom's couplings add up to: Cr +6.16 meV.", "In the model this order is stable against every small turn, so no spiral, canting or other order lies lower.", "In one direction its order has next to no stiffness, since its layers or chains are hardly coupled or since couplings cancel, and a lone layer or chain of such spins never quite orders. So the Monte Carlo's figure is only an estimate: the temperature at which the order spreads across the finite sample that was simulated, or across one of its layers. Whether and where the real crystal orders would depend on its anisotropy and on quantum fluctuations, which are left out.", "The magnons are from linear spin-wave theory without anisotropy, and some spins twist almost freely, at least in one direction, so no stiffness is given for the long waves.", "The remaining notes are on the crystal's structure and ground state.", "The magnetic order is undecided, since the lowest states are too close to rank with confidence."]}, "run_times": {"this_property": ["r²SCAN+U single point, 14 runs (spin-polarised): from 10 s (22 atoms, 36 k-points) to 37 s (44 atoms, 24 k-points) on 16 vCPUs (AMD EPYC), summing to 4.7 min.", "r²SCAN+U single point (22 atoms, 36 k-points, spin-polarised): 24 s on 4 vCPUs (AMD EPYC).", "UppASD, classical Heisenberg Monte Carlo temperature scan with the model's ground state and spin waves (2 spins and 10 couplings per cell, supercells of some thousands of spins): 30 s on 16 vCPUs (AMD EPYC).", "Together these used 84 vCPU-minutes."]}}